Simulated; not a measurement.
{"formula": "VP2O7", "space_group": "P2_1", "property": "lattice thermal conductivity", "of": {"temperature_K": 300}, "method": {"name": "the phonons' Boltzmann equation with three-phonon, four-phonon and isotope scattering but none by spins, and wave-like tunnelling between branches, on forces from r²SCAN+U", "program": "The DFT code, phono3py 4.13 and FourPhonon 1.3, with our own scripts for the force constants", "known_error": "In our test of r²SCAN near 300 K on 44 crystals that are bonded in three dimensions, it lay typically 13% above single crystals' measured values and 50% above polycrystals', and one in ten was off by a factor of 2. None of those was a metal or a magnet, or held hydrogen."}, "notes": ["The conductivity is a mean over directions, for the perfect lattice as it is at 0 K, whether or not that survives to this temperature.", "The force constants were fitted to the forces in 142 randomly displaced supercells, with Born charges found by perturbation theory with PBEsol+U, on the crystal as relaxed in that, with a U of 2.4 eV on V.", "The forces are those of the ferromagnetic state that was calculated, at 0 K. Heat that the spins carry is left out, and so is their scattering of phonons. That scattering would lower the lattice's part, above all where the spins are disordered. In our test at 300 K, MnF₂, MnO and MnTe, and NiO and Fe₂O₃ with a U, came out at 0.7 to 1.4 times their measured conductivities, but Cr₂O₃ at 3.4 times.", "The strongest bonds set the cubic forces' share, which says little of a loosely held atom.", "The carriers' medians are weighted by the heat that each mode carries, and that of the free path needn't be the product of the other two. These medians follow whichever modes still carry the heat, so more scattering can raise them.", "Branches are counted from the lowest at each wavevector.", "The phonons' mesh has 315 wavevectors, and a listed mode's share of the heat is that of all its equivalent wavevectors together. The modes nearest Γ also stand for the longer waves that the mesh misses, so their shares, and those of the lowest frequencies, depend on the mesh. The four-phonon rates are sampled at random, so the lifetime and share of a mode that is scattered mostly that way can be far off.", "Tunnelling between branches is in the conductivity, and is left out of the shares of the heat and of the medians.", "An element's sites are numbered in the order in which the structure lists them.", "The heat capacity and the diffusivity too are the vibrations' alone.", "Wavevectors q are in the reciprocal axes of the conventional cell.", "The remaining notes are on the crystal's structure and ground state.", "r²SCAN+U can choose the wrong magnetic order, or give one to a crystal that really has none.", "A U can give moments to a compound with one d electron that really has none, as it does the metal SrVO₃, and VO₂, whose ions really pair."], "caution": "The crystal's structure or ground state is in some doubt; see the notes after the results.", "values": {"conductivity_W_per_m_K": 3.3, "conductivity_by_axis_W_per_m_K": {"a": 4.5, "b": 2.5, "c": 3.3}, "principal_conductivities_W_per_m_K": [2.5, 2.7, 4.7], "isotopically_pure_conductivity_W_per_m_K": 3.3, "conductivity_in_100_nm_grains_W_per_m_K": 2.7, "conductivity_by_axis_within_one_100_nm_grain_W_per_m_K": {"a": 3.6, "b": 2.2, "c": 2.7}, "frequency_below_which_heat_is_carried_in_100_nm_grains_cm-1": {"50%": 93, "90%": 308}, "percent_of_heat_by_the_lowest_three_branches_in_100_nm_grains": 53, "lattice_thermal_diffusivity_mm2_per_s": 1.6, "isochoric_heat_capacity_MJ_per_m3_K": 2.05, "heat_carriers": {"median_free_path_nm": 10, "median_speed_km_per_s": 3.0, "median_lifetime_ps": 3.4, "percent_of_heat_capacity_that_carries_half_the_heat": 1.6}, "frequency_below_which_heat_is_carried_cm-1": {"50%": 79, "90%": 273}, "percent_of_heat_by_frequency_cm-1": {"0 to 50": 24, "50 to 100": 37, "100 to 150": 17, "150 to 200": 7, "200 to 250": 4, "250 to 300": 3, "300 to 350": 2, "350 to 400": 2, "over 400": 4}, "percent_of_heat_by_branch": {"1": 20, "2": 20, "3": 21, "4": 6, "5": 5, "6": 4, "7 to 60": 24}, "modes_that_carry_the_most_heat": [{"branch": 3, "at": "q = (1/9, 0, 0)", "equivalent_wavevectors": 2, "frequency_cm-1": 59, "speed_km_per_s": 7.4, "lifetime_ps": 18, "percent_of_heat": 6.5}, {"branch": 3, "at": "q = (0, 0, 1/7)", "equivalent_wavevectors": 2, "frequency_cm-1": 43, "speed_km_per_s": 6.1, "lifetime_ps": 12, "percent_of_heat": 2.7}, {"branch": 1, "at": "q = (0, 0, 1/7)", "equivalent_wavevectors": 2, "frequency_cm-1": 23, "speed_km_per_s": 3.4, "lifetime_ps": 32, "percent_of_heat": 2.1}, {"branch": 2, "at": "q = (0, 1/5, 0)", "equivalent_wavevectors": 2, "frequency_cm-1": 46, "speed_km_per_s": 4.9, "lifetime_ps": 12, "percent_of_heat": 2.1}, {"branch": 3, "at": "q = (1/9, 0, −1/7)", "equivalent_wavevectors": 2, "frequency_cm-1": 71, "speed_km_per_s": 6.7, "lifetime_ps": 6.3, "percent_of_heat": 1.8}, {"branch": 2, "at": "q = (1/9, 0, −1/7)", "equivalent_wavevectors": 2, "frequency_cm-1": 47, "speed_km_per_s": 4.8, "lifetime_ps": 12, "percent_of_heat": 1.8}, {"branch": 1, "at": "q = (1/9, 0, −1/7)", "equivalent_wavevectors": 2, "frequency_cm-1": 33, "speed_km_per_s": 3.6, "lifetime_ps": 19, "percent_of_heat": 1.6}, {"branch": 1, "at": "q = (1/9, 1/5, 0)", "equivalent_wavevectors": 4, "frequency_cm-1": 43, "speed_km_per_s": 3.2, "lifetime_ps": 13, "percent_of_heat": 1.6}], "heat_capacity_weighted_anharmonic_linewidth_percent_of_frequency": 1.8, "cubic_forces_at_classical_thermal_displacements_percent_of_harmonic": 13, "four_phonon_percent_of_heat_carrying_phonons_scattering": 20, "tunnelling_percent_of_conductivity": 12}, "structure": {"cell": {"a": 4.803, "b": 7.908, "c": 6.891, "beta": 105.98}, "sites": [["V", "2a", 0.2122, 0, 0.2263], ["P", "2a", 0.2335, 0.2689, 0.602], ["P", "2a", 0.3927, 0.6822, 0.0094], ["O", "2a", 0.0294, 0.8251, 0.3296], ["O", "2a", 0.1358, 0.1669, 0.4111], ["O", "2a", 0.1559, 0.5511, 0.9634], ["O", "2a", 0.2799, 0.8604, 0.0145], ["O", "2a", 0.4111, 0.1391, 0.7687], ["O", "2a", 0.4117, 0.1721, 0.1317], ["O", "2a", 0.4257, 0.4189, 0.5903]], "relaxed_in": "r²SCAN+U (U = 1 eV on V)", "starting_structure": "a measured one from the Crystallography Open Database"}, "ground_state": {"method": "r²SCAN+U", "program": "dft", "energy_above_hull_meV_per_atom": 0, "magnetic_order": "ferromagnetic", "kind_of_order_is_decided_in_this_method": false}, "notes_on_the_results": {"notes": ["The direction of the lowest principal value lies along b.", "The conductivity would be 32% higher without four-phonon scattering, and 2% lower in the relaxation-time approximation.", "Our own correction for the longest sound waves, which phono3py's mesh samples poorly, gives 12% of the conductivity.", "The grains' walls are taken to scatter every phonon. The conductivity in grains includes 0.38 W/(m K) of tunnelling, which was calculated again with the walls' scattering added to the modes' widths. The values by axis within one grain include tunnelling.", "Tunnelling isn't calculated again for the mean values without four-phonon scattering and with one isotope of each element, but is held at 0.38 W/(m K).", "By the fitted force constants, the lowest optical mode at Γ is 70 cm⁻¹, with 64% of its kinetic energy on O (16% on O2 and 13% on O6) and 30% on P (16% on P2 and 14% on P1); and the lowest mode of the waves that double the cell, at q = (0, 1/2, 0), is 61 cm⁻¹, with 64% of its kinetic energy on O (15% on O6 and 11% on O3), 22% on P (11% on P2 and 11% on P1) and 14% on V. A mode can be low because its atoms are heavy, so these shares needn't show which atom is held most loosely.", "A separate calculation of its harmonic spectrum, by frozen waves, found no imaginary mode at its own wavevectors.", "The remaining notes are on the crystal's structure and ground state.", "The magnetic order is undecided, since the lowest states are too close to rank with confidence.", "The gap depends on the order: in r²SCAN+U and on the same k-points, another state, with opposed spins and no net moment, has a gap that is 0.26 eV wider."]}, "run_times": {"this_property": ["Drawing of randomly displaced supercells: 4 s on 4 vCPUs (Intel Xeon).", "r²SCAN+U single point, 146 runs (spin-polarised): from 20 s (60 atoms, 2×2×2 k-mesh) to 9.8 min (100 atoms, 2×2×2 k-mesh) on 16 vCPUs, summing to 3.2 h.", "PBEsol+U single point, 4 runs (20 atoms, spin-polarised): from 15 s (20 k-points, light settings) to 32 s (40 k-points) on 4 vCPUs (AMD EPYC), summing to 85 s.", "PBEsol+U single point (20 atoms, 144 k-points, spin-polarised): 24 s on 16 vCPUs (AMD EPYC).", "PBEsol+U search for the lowest filling of the orbitals, 2 runs (20 atoms, 12 k-points, spin-polarised, light settings): 18 s to 1.8 min each on 4 vCPUs (AMD EPYC).", "PBEsol+U relaxation (20 atoms, 40 k-points, spin-polarised, 8 steps): 22 s on 16 vCPUs (AMD EPYC).", "PBEsol+U single point with band energies, 2 runs (20 atoms, 144 k-points, spin-polarised): 22 s (bands at 6 k-points) and 46 s (bands at 109 k-points) on 16 vCPUs (AMD EPYC).", "PBEsol+U DFPT permittivity and Born charges with their ground state (20 atoms, 108 k-points, 192-point k-mesh for the field's response in a reduced basis, spin-polarised): 6.8 min on 16 vCPUs (AMD EPYC).", "phono3py and FourPhonon, phonon Boltzmann transport with three-phonon scattering and randomly sampled four-phonon processes, after a fit of force constants to given forces (20 atoms, 315 three-phonon q-points): 13 min on 16 vCPUs (AMD EPYC).", "Together these used 57 vCPU-hours."]}}